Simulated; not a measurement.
{"formula": "Rb3YNp2S6", "space_group": "C2/m", "property": "Mössbauer parameters", "of": {"nucleus": "237Np"}, "method": {"name": "r²SCAN+rVV10", "program": "dft", "known_error": "In our tests its isomer shifts missed 6 measured ones by 6 mm/s on average, of a range of 92."}, "notes": ["The parameters are for atoms at rest. They are calculated with harder PAW data than usual. Velocities are for the γ ray of 59.54 keV. The coupling is eQVzz, for the ground level's tabulated quadrupole moment Q of +3886 mb (Stone, IAEA, INDC(NDS)-0833, 2021).", "The isomer shift is against NpAl₂, from the density at the nucleus by a straight line that is fitted to the measured shifts of 6 sites. So few sites, of which only one is in a metal, make the known error itself unsure. The one of Np(VI) was missed by 16 mm/s when it was left out of the fit. We haven't compared this nucleus's calculated couplings with measured ones.", "Spin–orbit coupling is left out, which can move the gradients at and beside Np. In our tests it moved some heavy elements' by next to nothing, and Bi's in Bi₂Se₃ by over half.", "The gradients are those of the magnetic state, whose order, uneven filling of the orbitals or slight distortion can give a site a gradient or an asymmetry that the structure's symmetry forbids.", "The remaining notes are on the crystal's structure and ground state.", "A partly filled 5f shell has several states in r²SCAN, and a calculation can end in one that is up to 0.1 eV per atom above the lowest, with another gap and another ranking of the magnetic orders.", "The ground state's moments on neptunium are the spins alone, without the orbital moments that spin–orbit coupling brings. The real moments on neptunium, and their order, may be quite different, or they may vanish.", "r²SCAN puts the filled 5f levels of neptunium too high and the empty ones too low, so the real gap may be much wider than r²SCAN's.", "The ground state's two gaps alone don't show whether spin–orbit coupling has inverted the bands.", "With spin–orbit coupling a gap in r²SCAN+rVV10 is usually too narrow, unless the bands are inverted, so it needn't be nearer the real one than the gap without.", "r²SCAN+rVV10 can choose the wrong magnetic order, or give one to a crystal that really has none."], "caution": "The crystal's structure or ground state is in some doubt; see the notes after the results.", "structure": {"cell": {"a": 7.157, "b": 12.395, "c": 7.961, "beta": 107.44}, "sites": [["Rb", "2a", 0, 0, 0], ["Rb", "4g", 0, 0.3326, 0], ["Y", "2d", 0, 0.5, 0.5], ["Np", "4h", 0, 0.1666, 0.5], ["S", "4i", 0.2384, 0, 0.6959], ["S", "8j", 0.2287, 0.3366, 0.6956]], "relaxed_in": "r²SCAN+rVV10", "starting_structure": "a calculated one from the Alexandria database"}, "values": {"sites": {"Np": {"isomer_shift_mm_per_s": 22, "quadrupole_coupling_mm_per_s": null}}}, "ground_state": {"method": "r²SCAN+rVV10", "program": "dft", "energy_above_hull_meV_per_atom": 0, "magnetic_order": "ferromagnetic", "kind_of_order_is_decided_in_this_method": false}, "notes_on_the_results": {"notes": ["At Np the calculation gives a quadrupole coupling eQVzz of +34.75 mm/s, from Vzz = +17.8 at 58° to its shortest bond (to S) and η = 0.00, with Vzz in 10²¹ V/m².", "No quadrupole coupling is given as a value, since the f shell may be partly filled, and this calculation can't be relied on for which of its orbitals are filled.", "No hyperfine field is given, since at Np it usually comes mostly from the 5f electrons' orbital moment, which needs spin–orbit coupling.", "The remaining notes are on the crystal's structure and ground state.", "The magnetic order is undecided, since the lowest states are too close to rank with confidence.", "The gap depends on the order: in r²SCAN+rVV10 and on the same k-points, another state, with opposed spins and no net moment, has a gap that is 0.14 eV wider."]}, "run_times": {"this_property": ["r²SCAN+rVV10 single point with electric field gradients (12 atoms, 162 k-points, spin-polarised, 800 eV cutoff): 3.8 min on 16 vCPUs (Intel Xeon)."]}}